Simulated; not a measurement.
{"formula": "La2CuTiSe5", "space_group": "Cmc2_1", "property": "effective masses", "method": {"name": "r²SCAN without spin–orbit coupling or phonons, as the bare bands' conductivity masses, averaged over each edge's carriers at 300 K", "program": "The DFT code and BoltzTraP2 26.3.1", "known_error": "We have no test on magnets or on bands as narrow as its holes', whose masses depend strongly on the functional, and whose real carriers often hop as small polarons."}, "notes": ["A carrier's mass is the harmonic mean over directions.", "The distance to the next band is the least at one k-point, among the states within 0.1 eV of the edge.", "The moments are held in their order, which a real crystal may have lost at 300 K. Another order, even of nearly the same energy, can halve or double a heavy mass.", "The remaining notes are on the crystal's structure and ground state.", "r²SCAN can choose the wrong magnetic order, or give one to a crystal that really has none."], "caution": "The crystal's structure or ground state is in some doubt; see the notes after the results.", "structure": {"cell": {"a": 4.068, "b": 17.405, "c": 11.926}, "sites": [["La", "4a", 0, 0.1169, 0], ["La", "4a", 0, 0.1266, 0.3851], ["Cu", "4a", 0, 0.4303, 0.2499], ["Ti", "4a", 0, 0.1893, 0.6825], ["Se", "4a", 0, 0.0493, 0.6468], ["Se", "4a", 0, 0.2919, 0.0348], ["Se", "4a", 0, 0.3038, 0.333], ["Se", "4a", 0, 0.3475, 0.6894], ["Se", "4a", 0, 0.499, 0.9215]], "relaxed_in": "r²SCAN", "starting_structure": "a calculated one from the Alexandria database"}, "values": {"electron_mass_mₑ": 1.9, "electron_masses_by_direction_mₑ": {"along a": 1.2, "along c": 2.0, "along b": 3.9}, "electron_density_of_states_mass_mₑ": 1.7, "effective_density_of_conduction_states_at_300_K_per_cm3": 5.6e+19, "distance_to_the_next_conduction_band_of_its_spin_eV": 0.0, "hole_mass_mₑ": 3.8, "hole_masses_by_direction_mₑ": {"along a": 1.8, "along c": 5.1, "along b": 20}, "hole_density_of_states_mass_mₑ": 6.6, "effective_density_of_valence_states_at_300_K_per_cm3": 4.3e+20, "distance_to_the_next_valence_band_of_its_spin_eV": 0.0}, "ground_state": {"method": "r²SCAN", "program": "dft", "energy_above_hull_meV_per_atom": 16, "magnetic_order": "antiferromagnetic"}, "notes_on_the_results": {"notes": ["The magnetic cell is twice as large as the crystal's primitive cell. That folds the bands, so the next band can be the same one, brought from another wavevector.", "The remaining notes are on the crystal's structure and ground state.", "Without a U, the gap in r²SCAN of a compound with moments on an open d shell can be several times too narrow."]}, "run_times": {"this_property": ["r²SCAN single point with band energies, 9 runs (36 atoms, 72 k-points, spin-polarised): from 3.3 min (bands at 14 k-points) to 16 min (bands at 160 k-points) on 16 vCPUs, summing to 90 min.", "BoltzTraP2, band interpolation and Boltzmann transport (36 atoms, 22 bands, 452 irreducible k-points): 16 s on 4 vCPUs (AMD EPYC).", "Together these used 24 vCPU-hours."]}}